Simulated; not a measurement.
{"property": "binding of a point defect to a dislocation", "host": "GaAs", "host_structure": "zinc-blende", "dislocation": "Frank partial of vacancy type", "burgers_vector": "1/3⟨111⟩, 3.27 Å long", "line": "⟨110⟩", "fault_plane": "{111}", "core": "Ga core", "form": "a bonding that the learned potential proposed, split or spread over 8 Å", "defect": "Ti in place of Ga", "series": ["Substitutes for Ga, and its vacancy, at the Frank partial of vacancy type (Ga core) in GaAs, by defect", "Ti in place of Ga at the dislocations of GaAs, by dislocation"], "definition": "The defect's energy in the perfect crystal less that at its best place found at the core, each over the same cell without it, so that a positive value means attraction. The defect is defined by the atoms added and removed, and may take any shape. The main value has the Fermi level at the middle of each method's own gap, and on each side the charge that HSE06 makes stable there, among those found. The cores' own bands keep their filling.", "cell": "A periodic cell of 616 atoms, 16.0 Å long along the line, has two straight dislocations of opposite sign, joined by a ribbon of intrinsic stacking fault. Each lies 18 Å from the nearest other, and the cell was strained to cancel its mean stress, except along the line. The two cores are chemically unlike, and can carry opposite charges, which shifts each one's electrostatic potential. One dislocation takes the defect.", "method": "Plane-wave PAW DFT in our DFT code, at 0 K, with no vibrations or spin–orbit coupling. Every run has a cutoff of 330 eV (the middle of its fade, and below the program's default for many elements), with our DFT code's larger frozen core for As, and Gaussian smearing of 0.01 eV. r²SCAN relaxed the structures, at its own lattice. The values in HSE06 and a dielectric-dependent r²SCAN hybrid (8.6% exact exchange, which is 1/ε∞ in r²SCAN) are single points on those. Each supercell's energy follows our DFT code's search for lower electronic states, magnetic ones included. The reference is a perfect supercell of 576 atoms with the same length along the line. Forces are under 0.02 eV/Å, at the k-point (¼, ¼, ¼). Charged cells have Kumagai and Oba's correction, with r²SCAN's static permittivity (a mean of 13.7), and the two cells are aligned by the potential at the atoms farthest from the cores. A charge counts only where our own test finds its carriers bound to the defect, and not spread through the cell or along a core. A carrier that only a hybrid's own relaxation would trap is missed.", "search": "At the core the learned potential PET-MAD made 62 relaxations, from unlike sites and from random leaps. At each charge of the main search another learned potential relaxed 42 starts. DFT relaxed 15 structures: the lowest of those and some sites picked for their strain or bonding, and at other charges its own lowest. The perfect crystal was searched likewise, with 3 in DFT. At the charge −1 HSE06 prefers a state at the core whose place or spin is like the crystal's, and which lies 0.04 eV above r²SCAN's best in r²SCAN, so every method takes that one. At the charge 0 HSE06 prefers a state at the core whose place or spin is like the crystal's, and which lies 0.12 eV above r²SCAN's best in r²SCAN, so every method takes that one.", "known_errors": "This kind of calculation missed its small check against measurements. In Si, r²SCAN binds neutral O 44% and neutral B 90% more strongly than measured, and neutral Au 53% more weakly, though measurements average over sites. A weaker check of sites, mostly against images of nitride alloys, passed with 9 of 10: in eight cases in GaN, AlN and diamond (four from one experiment) r²SCAN puts the solute on the observed side of the core, as its size alone would, and in GaN it picks the dislocation that gathers more Al, but not the one that gathers more Mg. Binding energies in other hosts, and the charge levels, are unchecked. In 15 repeats, a cell with 1.8 times the atoms changed r²SCAN's binding by 0.025 eV (3%) on average, and by up to 0.08 eV (20%) for a charged dopant in GaAs. In 5, a longer line changed it by 0.016 eV (1%) on average. In 29 random cases, two searches from different seeds, one twice as wide and neither with exchanges of atoms, gave main values within 0.05 eV in 25. For a vacancy and an interstitial in SiC they differed by 0.6 and 0.7 eV (19 and 66%). In 6 cases the energy at some charge differed by over 0.1 eV, so the other charges and the levels are less sure. On 67 bindings in 14 semiconductors, r²SCAN in VASP differed by 0.024 eV (2%) on average, and at most by 0.18 eV (43%), for Cu in InP. That leaves out five in which VASP ended in another spin state, and those in which it gave no value. In 58 tests of r²SCAN, PBEsol and RPBE on small cells, these settings gave forces within 0.5% of those at 600 eV with the default cores.", "doubts": ["Some of these results are doubtful; see the notes after them."], "charge": {"at_the_core": 0, "in_the_perfect_crystal": 0}, "binding_energy_eV": {"r²SCAN": 0.42, "HSE06": 0.42, "dielectric-dependent r²SCAN hybrid": 0.44}, "agreement": "All find attraction. They span 0.02 eV, or 5% of their mean size.", "by_charge": {"+1": {"r²SCAN at the core": "4 As at 2.42–2.49 Å, 0.0 μB", "r²SCAN in the perfect crystal": "4 As at 2.47–2.48 Å, 0.0 μB", "binding_eV": {"r²SCAN": 0.53, "HSE06": 0.54}}, "0": {"r²SCAN at the core": "4 As at 2.53–2.64 Å, 1.0 μB", "r²SCAN in the perfect crystal": "4 As at 2.51 Å, 1.0 μB", "binding_eV": {"r²SCAN": 0.42, "HSE06": 0.42}}, "−1": {"r²SCAN at the core": "4 As at 2.55–2.68 Å, 2.0 μB", "r²SCAN in the perfect crystal": "4 As at 2.52 Å, 2.0 μB", "binding_eV": {"r²SCAN": 0.7, "HSE06": 0.74}}}, "charge_levels": {"about": "Transitions between the charges that count, in eV above the perfect crystal's valence edge, so with no shallow, hydrogen-like ones. HSE06 has only the charges that r²SCAN makes stable, or nearly so, in or near its gap, at the core or in the crystal. The core's are given only within the window in which the clean core stays neutral, as judged by the clean array's bands and by opening a bond to trap two carriers.", "r²SCAN": {"crystal's_gap": 0.96, "in_the_perfect_crystal": {"+1/0": 0.37}, "window": [0.09, 0.85], "at_the_core": {"+1/0": 0.47, "0/−1": 0.72}, "binding_eV_with_the_Fermi_level_at_the_window's_ends": [0.53, 0.56]}, "HSE06": {"crystal's_gap": 1.36, "in_the_perfect_crystal": {"+1/0": 0.29, "0/−1": 1.17}, "window": [0.1, 1.22], "at_the_core": {"+1/0": 0.41, "0/−1": 0.86}, "binding_eV_with_the_Fermi_level_at_the_window's_ends": [0.54, 0.74]}}, "by_place": {"about": "r²SCAN's binding at each unlike place that it relaxed, with the charge 0 there and in the perfect crystal.", "columns": ["x from the core's middle (Å)", "y", "the clean site's volume (% over the crystal's)", "nearest atoms", "binding (eV)"], "rows": [[5.2, -1.4, 13.6, "4 As at 2.53–2.64 Å", 0.42], [-2.2, 0.1, -3.2, "4 As + 1 Ga at 2.43–2.88 Å", 0.55], [-2.2, 0.1, -3.2, "4 As + 1 Ga at 2.43–2.88 Å", 0.55], [5.2, -1.4, 12.8, "4 As at 2.53–2.63 Å", 0.4], [3.2, 2.4, 8.0, "4 As at 2.50–2.59 Å", 0.37], [0.2, 0.0, 9.4, "3 As + 2 Ga at 2.48–2.79 Å", 0.07], [-6.7, 13.2, -0.2, "4 As at 2.50–2.51 Å", -0.01, "between the dislocations"], [-3.3, 3.3, -5.7, "4 As at 2.48–2.50 Å", -0.06]]}, "structures_in_r²SCAN": {"about": "Of the main states. Atoms are given in Å from the guest, with z along the line, and at the core y normal to {111}. The crystal's nearest neighbours are 2.45 Å apart. A Löwdin charge depends on its basis, and suits only a comparison of the two places.", "clean_core": {"period_ang": 8.02, "in_8.02_ang_of_line": {"rings_of_3_4_5_or_7_atoms": {"4": 2, "5": 7, "7": 6}, "atoms_without_their_four_usual_neighbours": {"As bonded to 5 Ga": 2, "Ga bonded to 3 As and 1 Ga": 6}}, "shortest_and_longest_bonds_ang": {"Ga–As": [2.38, 2.72], "Ga–Ga": [2.4, 2.47]}, "least_and_greatest_bond_angle_deg": [75, 157]}, "at_the_core": {"ang_from_the_core's_middle": 5.4, "side": "away from the extra half-plane (stretched)", "clean_site's_Voronoi_volume_percent_over_the_crystal's": 13.6, "clean_site's_neighbours": {"As": 4}, "electron's_potential_energy_at_the_clean_site_over_the_far_atoms'_eV": -0.22, "nearest_atoms": "4 As at 2.53–2.64 Å", "ang_off_its_site": 0.12, "host_atoms_that_moved_over_0.3_bonds": 0, "Lowdin_charge_e": 0.94, "moment_added_to_the_cell_muB": 1.0, "guest's_Hirshfeld_moment_muB": 0.94, "atoms": ["Ti 0.00 0.00 0.00", "As 1.32 -0.91 -1.96", "As 1.33 -0.91 1.96", "As -2.09 -1.49 -0.01", "As 0.08 2.64 -0.01", "Ga 0.11 -0.11 3.98", "Ga 0.10 -0.11 -3.99", "Ga -3.43 -1.06 1.99", "Ga -3.43 -1.07 -2.01", "Ga 1.31 -3.43 -2.00", "Ga 1.39 3.41 1.99", "Ga 3.68 0.00 -2.00", "Ga 1.31 -3.43 2.01", "Ga 1.39 3.41 -2.01", "Ga 3.68 0.00 2.02"]}, "in_the_perfect_crystal": {"nearest_atoms": "4 As at 2.51 Å", "ang_off_its_site": 0.0, "host_atoms_that_moved_over_0.3_bonds": 0, "Lowdin_charge_e": 0.92, "moment_added_to_the_cell_muB": 1.0, "guest's_Hirshfeld_moment_muB": 0.88, "relaxation_volume_from_the_cell's_pressure_ang3": 5.9, "atoms": ["Ti 0.00 0.00 0.00", "As 1.20 -0.85 -2.04", "As -0.02 2.51 0.00", "As 1.20 -0.85 2.04", "As -2.37 -0.82 0.00", "Ga 0.00 0.00 4.02", "Ga 0.00 0.00 -4.02", "Ga 2.32 3.28 0.00", "Ga -2.32 -3.28 0.00", "Ga -1.17 3.30 -2.01", "Ga -1.17 3.30 2.01", "Ga -3.50 0.00 -2.01", "Ga -3.50 0.00 2.01", "Ga 3.50 -0.01 2.02", "Ga 1.17 -3.30 -2.02", "Ga 3.50 -0.01 -2.02", "Ga 1.17 -3.30 2.02"]}}, "notes_on_the_results": {"doubts": ["The main values are for the charge and the state that HSE06 prefers at the core. At that charge r²SCAN's own best binds by 0.12 eV more, and it may prefer another charge, so the methods agree more than they otherwise would."]}, "run_times": ["r²SCAN relaxation of the host alone in the dipole's cell, with a search for lower electronic states, in our DFT code (616 atoms): 56 s on one H200.", "a search of a defect's sites and shapes, with the learned potential PET-MAD, 2 runs (576 to 616 atoms): 213 to 268 s each on 16 vCPUs (AMD EPYC).", "r²SCAN relaxation of the defect in the dipole's cell, with a search for lower electronic states, in our DFT code, 15 runs (616 atoms): 100 to 190 s each on one H100.", "relaxations with a learned potential, and not DFT, 6 runs (576 to 616 atoms): 4 to 7 s each on one shared H100.", "r²SCAN relaxation of the host after the guest has left, in the dipole's cell, with a search for lower electronic states, in our DFT code, 2 runs (616 atoms): 57 to 61 s each on one H100.", "HSE06 single point of the defect in the dipole's cell, with a search for lower electronic states, in our DFT code, 6 runs (616 atoms): 154 to 812 s each on one H100.", "HSE06 single point of the host alone in the dipole's cell, with a search for lower electronic states, in our DFT code (616 atoms): 108 s on one H200.", "r²SCAN relaxation of carriers that the clean core traps, in the dipole's cell, with a search for lower electronic states, in our DFT code, 2 runs (616 atoms): 59 to 102 s each on one H200.", "HSE06 single point of carriers that the clean core traps, in the dipole's cell, with a search for lower electronic states, in our DFT code (616 atoms): 102 s on one H200.", "dielectric-dependent r²SCAN hybrid single point of the defect in the dipole's cell, with a search for lower electronic states, in our DFT code, 2 runs (616 atoms): 226 to 706 s each on one H100.", "dielectric-dependent r²SCAN hybrid single point of the host alone in the dipole's cell, with a search for lower electronic states, in our DFT code (616 atoms): 134 s on one H200.", "r²SCAN relaxation of the host alone in the perfect supercell, with a search for lower electronic states, in our DFT code (576 atoms): 41 s on one H100.", "r²SCAN relaxation of the defect in the perfect supercell, with a search for lower electronic states, in our DFT code, 3 runs (576 atoms): 82 to 144 s each on one H100.", "HSE06 single point of the defect in the perfect supercell, with a search for lower electronic states, in our DFT code, 3 runs (576 atoms): 124 to 428 s each on one H100.", "HSE06 single point of the host alone in the perfect supercell, with a search for lower electronic states, in our DFT code (576 atoms): 87 s on one H200.", "dielectric-dependent r²SCAN hybrid single point of the defect in the perfect supercell, with a search for lower electronic states, in our DFT code (576 atoms): 572 s on one H100.", "dielectric-dependent r²SCAN hybrid single point of the host alone in the perfect supercell, with a search for lower electronic states, in our DFT code (576 atoms): 114 s on one H200."]}